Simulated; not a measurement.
{"material": "amorphous SiO₂/largely crystalline HfO₂ with an oxide layer of 75% Na and 25% Mo", "family": "dipole layers between amorphous silica and largely crystalline hafnia", "design": {"dopant": "Na", "codopant": "Mo", "share": 25}, "added_cations_1e14_per_cm2": {"Mo": 1.81, "Na": 5.44}, "method": "Learned potentials made this structure. NEP89 quenched the two films, and PET-MAD relaxed them, and then, with every mass set to 25 u, melted the middle of the stack at 5000 K, held it at 3200 K for 4.5 ps, cooled it to 1400 K in 9 ps and then to 100 K, and relaxed it. r²SCAN at 500 eV (PAW, Γ point, dipole correction) then relaxed it for up to 12 steps, towards 0.12 eV/Å. Atoms tagged 0 stayed where the potentials put them, and those tagged 2 moved as one body. The undoped stacks' and crystalline oxides' values were calculated beforehand in the DFT code, with the same PAW files. A threshold shift is the vacuum step of a blank, which is the same stack with a layer of HfO₂, less this stack's.", "check_against_measurements": "This method missed its check: for six elements, differences between mean shifts were 0.32 V off, where 0.25 was allowed and predicting no change gives 0.44. That supports a large change's direction, and not its size. The other quantities are unchecked. No measured shift was compared for Mo. No measured shift was compared for Na.", "limits": "There is no silicon channel, gate metal or fixed charge, and the layer was put at the interface by hand. The potentials have no explicit long-range electrostatics. PET-MAD's energies favour large dipoles more than r²SCAN's do, so it probably exaggerates differences between layers. The slab's free faces can set its gap. The melt's height is fixed by an assumed volume for each oxide, which the added thickness mostly repeats.", "note": "This is one small glass. Its step scatters from glass to glass by 0.6 to 1.2 V, depending on the layer, so only the mean of many is a prediction. A state's shares are as the DFT code divides it among the atoms, and another division would give other shares.", "zero_of_the_shifts": "The blank only adds HfO₂ to HfO₂, which should shift nothing, yet its vacuum step lies 0.26 ± 0.05 V from that of the stack with no layer, for an unknown cause. So the zero of these shifts is unsure by about that much, and those from the blank were mostly more negative than the measured ones.", "threshold_shift_of_all_cells_V": {"mean": -1.388, "standard_error": 0.07, "cells": 127, "mean_from_the_stack_with_no_layer": -1.122}, "r2SCAN": {"vacuum_step_hafnia_less_silica_eV": 0.192, "slab_gap_eV": 1.553, "highest_filled_state_shares": {"O": 0.91, "Si": 0.0, "Hf": 0.04, "Na": 0.04, "Mo": 0.0}, "lowest_empty_state_shares": {"O": 0.42, "Si": 0.02, "Hf": 0.0, "Na": 0.01, "Mo": 0.55}, "threshold_shift_V": -2.033, "largest_force_left_eV_per_angstrom": 0.262, "dopants": {"Mo": {"effective_coordination_number": 4.0, "oxygen_bond_angstrom": 1.779, "share_of_its_oxygens_on_Si": 0.33, "share_of_its_oxygens_on_Hf": 0.33}, "Na": {"effective_coordination_number": 3.52, "oxygen_bond_angstrom": 2.278, "share_of_its_oxygens_on_Si": 0.27, "share_of_its_oxygens_on_Hf": 0.6}}, "Si_O_Si_bridges": 45, "oxygens_on_one_Si": 6, "O_O_bonds": 0}, "structure_from_the_learned_potentials": {"cell_angstrom": [10.5, 10.5, 29.0], "elements": "O Si O Si O O Si Si O Si O Si O O O O Si O O O O Si Si O O O Si O O O O O Si O O O O Si O O O O Si O O Si Si Si O O O Si O O Si O O O O O O Si Si O O O O O Si Si Si Si O Hf O O Hf O O O Hf Hf O O O Hf O Hf O Hf O O Hf O O O O Hf O O O O O Hf Hf O O Hf Hf O O Hf Hf O Hf O O Hf O O O O O O O O Hf O Hf O Hf O O O O O O Hf O O O Hf Hf Hf O Na Mo O Na Mo Na Na Na Na O O O O O O O", "tags": "00111000011111000101011110011001010101110110101111110011011000000000001111222222211212111121222212111111212122222222212111122221112212121111211111111111111111111", "positions_angstrom": [[10.264, 2.8, 5.455], [2.263, 7.018, 6.999], [2.462, 4.477, 12.838], [7.649, 0.528, 12.345], [3.846, 7.0, 10.98], [3.798, 2.827, 8.244], [10.419, 5.594, 7.494], [8.931, 3.667, 5.963], [3.517, 6.931, 5.996], [5.076, 7.936, 11.421], [5.344, 1.514, 10.064], [3.965, 2.358, 9.804], [7.803, 4.588, 11.791], [5.14, 9.164, 10.413], [2.628, 7.058, 8.58], [5.298, 7.05, 7.82], [6.586, 6.3, 8.412], [9.197, 0.404, 12.91], [7.691, 7.498, 8.477], [8.762, 6.661, 10.658], [1.378, 5.684, 6.816], [10.284, 1.607, 13.364], [6.451, 10.489, 15.188], [8.942, 2.752, 9.996], [0.441, 0.416, 10.704], [4.754, 1.205, 6.303], [3.985, 2.627, 6.64], [7.254, 10.39, 10.873], [1.334, 1.428, 12.766], [5.816, 10.239, 8.273], [1.142, 0.468, 6.085], [4.652, 8.591, 12.848], [9.658, 3.0, 8.525], [4.938, 9.826, 15.446], [2.437, 2.69, 6.091], [1.221, 3.108, 10.776], [10.167, 6.987, 8.271], [7.377, 5.961, 11.098], [3.745, 3.725, 10.665], [6.752, 10.382, 13.56], [7.506, 3.908, 5.177], [1.541, 8.368, 10.584], [5.927, 10.499, 9.882], [3.308, 9.922, 7.395], [9.716, 2.952, 12.594], [5.055, 7.336, 6.233], [0.558, 9.513, 9.932], [9.065, 7.53, 9.318], [6.417, 5.61, 9.844], [7.364, 2.1, 12.094], [9.544, 8.96, 9.84], [2.27, 4.273, 11.293], [1.452, 8.335, 6.491], [1.031, 9.946, 8.491], [2.412, 7.043, 10.163], [2.902, 1.24, 10.393], [5.306, 8.948, 6.009], [1.746, 5.638, 10.555], [6.368, 7.014, 11.886], [5.923, 6.235, 5.367], [10.247, 4.506, 8.677], [1.723, 9.815, 7.07], [6.281, 4.722, 5.938], [6.855, 5.044, 7.428], [4.933, 3.802, 6.01], [8.547, 2.899, 7.346], [9.44, 5.187, 6.273], [0.447, 2.175, 7.94], [0.943, 2.064, 6.37], [4.836, 10.209, 6.967], [1.497, 1.551, 11.141], [8.494, 3.131, 11.542], [2.251, 5.4, 18.104], [0.564, 9.295, 18.285], [0.598, 6.446, 23.759], [0.592, 8.888, 23.821], [9.347, 2.5, 23.398], [2.343, 6.496, 21.801], [4.093, 6.445, 23.758], [2.344, 1.248, 21.817], [2.343, 7.742, 23.39], [4.045, 4.09, 18.422], [7.589, 2.639, 19.882], [9.344, 9.22, 22.008], [9.392, 2.901, 18.124], [5.846, 2.5, 23.398], [4.07, 0.121, 20.186], [5.851, 1.524, 19.657], [2.231, 2.905, 18.097], [2.367, 6.748, 19.676], [5.841, 6.5, 21.8], [2.407, 0.136, 18.131], [0.596, 5.083, 22.283], [2.344, 3.966, 22.001], [7.595, 8.888, 23.823], [0.595, 3.645, 23.817], [7.595, 0.101, 20.104], [9.344, 7.744, 23.391], [5.877, 2.881, 17.995], [7.555, 7.903, 19.91], [9.197, 8.154, 18.055], [5.817, 5.347, 18.252], [4.093, 2.622, 19.823], [9.305, 6.804, 19.639], [4.094, 10.335, 22.299], [0.583, 2.637, 20.025], [9.347, 6.496, 21.804], [0.572, 4.077, 18.625], [7.596, 10.336, 22.301], [5.846, 3.971, 22.004], [7.596, 1.203, 23.776], [2.345, 2.498, 23.399], [0.594, 10.335, 22.3], [9.348, 3.966, 21.999], [7.598, 5.082, 22.28], [0.598, 1.201, 23.775], [4.093, 8.886, 23.819], [9.363, 1.468, 19.696], [4.096, 1.2, 23.774], [7.404, 4.156, 16.299], [4.017, 5.337, 20.096], [2.342, 9.564, 14.187], [0.609, 0.123, 20.112], [5.846, 9.224, 22.011], [7.598, 3.645, 23.814], [5.845, 1.252, 21.817], [5.844, 7.742, 23.39], [2.532, 8.121, 18.147], [7.542, 9.364, 18.41], [9.347, 0.169, 18.153], [4.094, 5.082, 22.282], [2.344, 9.221, 22.008], [7.615, 5.374, 20.129], [9.345, 1.247, 21.818], [7.529, 9.814, 16.129], [7.593, 6.448, 23.754], [5.778, 0.158, 18.21], [2.308, 1.47, 19.657], [0.625, 5.347, 20.179], [5.788, 8.175, 18.117], [4.094, 3.643, 23.815], [7.622, 4.138, 18.487], [4.118, 9.332, 18.621], [5.84, 6.767, 19.671], [4.125, 7.89, 20.06], [9.321, 8.766, 15.465], [5.911, 3.388, 15.734], [0.008, 1.778, 14.914], [4.486, 5.286, 13.002], [3.812, 8.76, 14.428], [1.951, 3.283, 14.534], [1.582, 0.486, 15.937], [1.755, 6.966, 16.415], [8.883, 1.563, 16.384], [9.396, 5.381, 18.198], [4.25, 3.895, 16.234], [3.53, 7.165, 15.016], [0.587, 7.828, 19.759], [6.323, 1.581, 15.502], [0.702, 9.016, 16.387], [5.843, 3.922, 14.11]]}, "structure_after_r2SCAN": {"cell_angstrom": [10.5, 10.5, 29.0], "elements": "O Si O Si O O Si Si O Si O Si O O O O Si O O O O Si Si O O O Si O O O O O Si O O O O Si O O O O Si O O Si Si Si O O O Si O O Si O O O O O O Si Si O O O O O Si Si Si Si O Hf O O Hf O O O Hf Hf O O O Hf O Hf O Hf O O Hf O O O O Hf O O O O O Hf Hf O O Hf Hf O O Hf Hf O Hf O O Hf O O O O O O O O Hf O Hf O Hf O O O O O O Hf O O O Hf Hf Hf O Na Mo O Na Mo Na Na Na Na O O O O O O O", "tags": "00111000011111000101011110011001010101110110101111110011011000000000001111222222211212111121222212111111212122222222212111122221112212121111211111111111111111111", "positions_angstrom": [[10.264, 2.8, 5.455], [2.263, 7.018, 6.999], [2.307, 4.465, 12.895], [7.551, 0.624, 12.3], [3.858, 7.028, 10.904], [3.798, 2.827, 8.244], [10.419, 5.594, 7.494], [8.931, 3.667, 5.963], [3.517, 6.931, 5.996], [5.04, 7.967, 11.432], [5.293, 1.547, 10.048], [3.912, 2.39, 9.824], [7.764, 4.658, 11.814], [5.056, 9.275, 10.514], [2.628, 7.058, 8.58], [5.298, 7.05, 7.82], [6.586, 6.3, 8.412], [9.08, 0.519, 12.888], [7.691, 7.498, 8.477], [8.769, 6.655, 10.641], [1.378, 5.684, 6.816], [10.177, 1.709, 13.338], [6.163, 10.657, 15.062], [8.893, 2.79, 9.969], [0.403, 0.439, 10.682], [4.754, 1.205, 6.303], [3.985, 2.627, 6.64], [7.233, 10.448, 10.824], [1.225, 1.449, 12.773], [5.816, 10.239, 8.273], [1.142, 0.468, 6.085], [4.556, 8.421, 12.926], [9.658, 3.0, 8.525], [4.54, 10.222, 15.168], [2.437, 2.69, 6.091], [1.175, 3.134, 10.778], [10.167, 6.987, 8.271], [7.352, 6.016, 11.093], [3.672, 3.752, 10.67], [6.561, 10.525, 13.46], [7.506, 3.908, 5.177], [1.527, 8.383, 10.579], [5.88, 10.54, 9.886], [3.308, 9.922, 7.395], [9.648, 3.037, 12.535], [5.055, 7.336, 6.233], [0.544, 9.53, 9.935], [9.066, 7.535, 9.316], [6.411, 5.62, 9.84], [7.268, 2.188, 12.016], [9.534, 8.971, 9.822], [2.224, 4.293, 11.337], [1.452, 8.335, 6.491], [1.031, 9.946, 8.491], [2.401, 7.055, 10.163], [2.855, 1.268, 10.424], [5.306, 8.948, 6.009], [1.721, 5.675, 10.6], [6.414, 7.158, 11.812], [5.923, 6.235, 5.367], [10.247, 4.506, 8.677], [1.723, 9.815, 7.07], [6.281, 4.722, 5.938], [6.855, 5.044, 7.428], [4.933, 3.802, 6.01], [8.547, 2.899, 7.346], [9.44, 5.187, 6.273], [0.447, 2.175, 7.94], [0.943, 2.064, 6.37], [4.836, 10.209, 6.967], [1.439, 1.582, 11.157], [8.422, 3.201, 11.504], [1.731, 5.617, 17.904], [0.022, 9.5, 18.134], [0.061, 6.687, 23.591], [0.056, 9.128, 23.652], [8.811, 2.74, 23.229], [1.807, 6.736, 21.632], [3.557, 6.685, 23.589], [1.808, 1.488, 21.648], [1.807, 7.982, 23.221], [3.505, 4.328, 18.204], [7.049, 2.875, 19.704], [8.807, 9.461, 21.839], [8.863, 3.104, 17.938], [5.31, 2.74, 23.23], [3.538, 0.37, 20.018], [5.331, 1.732, 19.488], [1.699, 3.118, 17.878], [1.83, 6.963, 19.516], [5.305, 6.74, 21.631], [1.894, 0.348, 17.956], [0.06, 5.323, 22.114], [1.808, 4.206, 21.832], [7.059, 9.128, 23.654], [0.058, 3.885, 23.648], [7.058, 0.34, 19.942], [8.808, 7.984, 23.222], [5.401, 3.043, 17.736], [7.012, 8.118, 19.762], [8.668, 8.34, 17.928], [5.294, 5.524, 18.104], [3.585, 2.857, 19.581], [8.776, 7.009, 19.493], [3.558, 10.575, 22.13], [0.062, 2.868, 19.837], [8.811, 6.736, 21.635], [0.046, 4.287, 18.439], [7.059, 10.576, 22.132], [5.31, 4.211, 21.835], [7.06, 1.443, 23.607], [1.809, 2.738, 23.23], [0.058, 10.575, 22.131], [8.812, 4.206, 21.83], [7.062, 5.322, 22.111], [0.062, 1.441, 23.607], [3.556, 9.127, 23.65], [8.83, 1.688, 19.528], [3.56, 1.441, 23.606], [6.901, 4.496, 16.114], [3.474, 5.561, 19.9], [2.045, 9.472, 13.988], [0.086, 0.358, 19.926], [5.309, 9.465, 21.842], [7.062, 3.885, 23.645], [5.309, 1.492, 21.648], [5.308, 7.983, 23.221], [1.997, 8.338, 18.007], [7.002, 9.556, 18.274], [8.803, 0.359, 18.013], [3.558, 5.322, 22.113], [1.807, 9.461, 21.839], [7.092, 5.598, 19.954], [8.809, 1.487, 21.649], [7.041, 9.761, 16.021], [7.056, 6.688, 23.585], [5.252, 0.351, 18.051], [1.785, 1.695, 19.47], [0.097, 5.57, 19.99], [5.233, 8.36, 17.965], [3.558, 3.884, 23.646], [7.118, 4.366, 18.32], [3.583, 9.534, 18.497], [5.297, 6.972, 19.513], [3.586, 8.113, 19.928], [8.711, 8.366, 15.658], [5.532, 3.484, 15.662], [-0.149, 1.966, 14.88], [3.933, 5.489, 13.887], [3.574, 8.875, 14.37], [1.75, 3.42, 14.787], [1.267, 0.476, 15.727], [1.32, 7.226, 16.246], [8.613, 1.667, 16.202], [8.864, 5.595, 18.02], [3.822, 4.123, 16.017], [3.36, 7.407, 15.239], [0.053, 8.054, 19.615], [6.253, 1.722, 15.464], [0.14, 9.174, 16.232], [5.416, 3.818, 13.982]]}, "run_times": ["melt and quench of 2 cells with the learned potential PET-MAD, 64 runs (161 atoms): 1,928 to 7,036 s each on 4 vCPUs (AMD EPYC, Intel Xeon).", "r²SCAN relaxation, 127 runs (161 atoms): 103 to 718 s each on 16 vCPUs (AMD EPYC, Intel Xeon).", "HSE06 single point, 4 runs (161 atoms): 745 to 790 s each on 16 vCPUs (AMD EPYC, Intel Xeon)."]}